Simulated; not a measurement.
{"formula": "ScCrTe4", "space_group": "Imma", "property": "orbital make-up of the electronic states", "method": {"name": "r²SCAN+rVV10, with Löwdin's projections of the states", "program": "our DFT code", "known_error": "In our tests on 61 crystals, our DFT code and VASP agreed within 0.05 eV on a centre and 1 point on a share nine times in ten, but another choice of orbitals often changes a share by 10 to 60% of itself, and typically moves a centre by 0.1 eV, or by 0.3 for an early metal's d and 0.7 for a metal's p."}, "notes": ["Our DFT code projects the states on free atoms' orbitals, made orthogonal by Löwdin's method, and our own script averages over energy, so counts and shares are approximate.", "A shell's centre is the mean energy of the middle 80% of its filled states, over all its element's atoms, and its marks are the means around their 10% and 90% points. Its count includes its share of the bonds, so a formally empty shell has one too.", "Energies are from the Fermi level, and states are counted down to −17 eV. A shell may have gaps between its marks, so its centre is a mean and needn't be a level. Weight in a distant band can pull a mark far out, and the centre too.", "Densities of states are of both spins, and are converged to about 5%, except beside narrow peaks and in dips. Those at the Fermi level are averaged over about 0.1 eV, so beside a steep edge they take in its tail.", "The rest of the states lies in shells that aren't named, such as most elements' outer s, or in no orbital, as between the atoms. Most metals' empty p shells aren't projected on, so their neighbours' counts and shares take in part of that weight.", "The d shell of Sc is wide enough to take in part of the neighbours' states, so its weight in the filled states and at the Fermi level can be too high.", "These states are calculated without spin–orbit coupling, which would split Te 5p.", "The remaining notes are on the crystal's structure and ground state.", "r²SCAN+rVV10 can give a metal moments that are too large, or that the real one lacks, and can choose the wrong order."], "caution": "The crystal's structure or ground state is in some doubt; see the notes after the results.", "values": {"filled_shells": {"Sc 3d": {"electrons_per_atom": 1.8, "centre_eV": null, "lower_mark_eV": null, "upper_mark_eV": -0.6}, "Cr 3d": {"electrons_per_atom": 4.9, "centre_eV": -1.75, "lower_mark_eV": -3.8, "upper_mark_eV": -0.6}, "Te 5s": {"electrons_per_atom": 1.8, "centre_eV": -10.65, "lower_mark_eV": -11.5, "upper_mark_eV": -8.2}, "Te 5p": {"electrons_per_atom": 4.4, "centre_eV": -2.21, "lower_mark_eV": -4.0, "upper_mark_eV": -0.6}}, "states_at_the_fermi_level_per_eV_per_atom": 0.36, "mean_states_per_eV_per_atom_in_ranges_from_the_fermi_level": {"−1.5 to 0 eV": 1.05, "−0.3 to 0 eV": 0.54, "0 to 0.3 eV": 0.35, "0 to 1.5 eV": 0.23}, "shares_at_the_fermi_level_percent": {"Te 5p": 78, "Cr 3d": 11, "Sc 3d": 7, "Te 5s": 1, "the rest": 3}, "states_at_the_fermi_level_per_eV_per_atom_of_its_element": {"Sc 3d": 0.15, "Cr 3d": 0.24, "Te 5s": 0.007, "Te 5p": 0.42}}, "structure": {"cell": {"a": 8.176, "b": 8.669, "c": 9.616}, "sites": [["Sc", "4a", 0, 0, 0], ["Cr", "4c", 0.25, 0.25, 0.25], ["Te", "8h", 0, 0.0458, 0.2935], ["Te", "8i", 0.2274, 0.25, 0.9655]], "relaxed_in": "r²SCAN+rVV10", "starting_structure": "a calculated one from the Alexandria database"}, "ground_state": {"method": "r²SCAN+rVV10", "program": "our DFT code", "energy_above_hull_meV_per_atom": 124, "magnetic_order": "antiferromagnetic", "kind_of_order_is_decided_in_this_method": false}, "notes_on_the_results": {"notes": ["Part of Sc 3d lies far down, among the s bands, which pull its lower mark down to −7.1 eV, and can pull its centre too, which comes out at −1.91 eV, so neither is given as a value.", "Within 1.5 eV of the Fermi level the density of states, per eV and atom and averaged over about 0.1 eV, is highest (1.46) at −1.05 eV. It stays above half of that from −2.68 to −0.28 eV, which reaches beyond those 1.5 eV. Unaveraged, it is under 0.002, as in a gap or a very light band, from about +1.13 to +1.33 eV.", "The remaining notes are on the crystal's structure and ground state.", "The magnetic order is undecided, since the lowest states are too close to rank with confidence."]}, "run_times": {"this_property": ["Our DFT code, r²SCAN+rVV10 single point with density of states (24 atoms, 80 k-points, 448-point k-mesh for the density of states, spin-polarised): 5.8 min on 16 vCPUs (Intel Xeon)."]}}